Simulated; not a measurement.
{"formula": "BN", "space_group": "F-43m", "property": "the electronic and static permittivities, Born charges and optical vibrations at Γ", "method": {"name": "the dielectric response, starting from the crystal as relaxed in PBEsol", "program": "our DFT code", "run_in": "PBEsol", "as_run": ["Our DFT code calculated the response to a field and the vibrations at Γ by perturbation theory in PBEsol, for the relaxed crystal."], "by_quantity": ["birefringence: PBEsol, of the electrons alone, at long wavelengths; in size", "refractive index: PBEsol, of the electrons alone, at long wavelengths"], "in_general": "Perturbation theory gives the electronic permittivity and, except in most magnets, the Born charges. Where it can't take the ground state's functional, another stands in. Harmonic vibrations give the ions' part. Against measurements, r²SCAN's electronic permittivity was typically 5% off (HSE06's 2%), at worst 31% high or 66% low, and the top frequency 3%. Across 120 crystals, r²SCAN's static permittivity was typically 4% off below 20, and 21% above. Our DFT code gives the electrons' response and force constants. A repeat uses VASP. Our own scripts take slopes where runs give only forces or Berry phases, impose symmetry and sum rules, find the modes, and apply Gonze and Lee's formulas."}, "notes": ["Our DFT code calculated the response to a field and the vibrations at Γ by perturbation theory in PBEsol, for the relaxed crystal."], "values": {"electronic_permittivity": 4.63, "static_permittivity": 6.9, "refractive_index": 2.152, "birefringence": 0, "lowest_optical_vibration_at_Γ_in_cm⁻¹": 1047, "highest_vibration_at_Γ_without_the_longitudinal_shift_in_cm⁻¹": 1047, "highest_vibration_at_Γ_with_the_longitudinal_shift_in_cm⁻¹": 1278}, "structure": {"cell": {"a": 3.606}, "sites": [["B", "4a", 0, 0, 0], ["N", "4c", 0.25, 0.25, 0.25]], "relaxed_in": "PBEsol", "starting_structure": "a measured one from the Crystallography Open Database"}, "notes_on_the_results": {"notes": ["Electronic permittivity ε∞, with the ions held: 4.63. Well below the gap and above the vibrations, the mean gives a refractive index of 2.152.", "Born charges in e, as means over directions: B +1.90, N −1.90.", "Static permittivity, with the ions free and the cell held: 6.90. The ions' part comes from the vibration at 1047 cm⁻¹, whose kinetic energy is 56% B and 44% N.", "Optical vibrations at Γ, without the longitudinal shift, in cm⁻¹: 1047* (×3). Those marked * are infrared-active. With the field that a long polar wave brings, the highest frequency in any direction is 1278 cm⁻¹."]}, "run_times": {"this_calculation": ["Our DFT code, PBEsol DFPT Γ-point phonons, permittivity and Born charges with their ground state (2 atoms, 9×9×9 k-mesh, 10×10×10 k-mesh for the field's response in a reduced basis): 5 s on 4 vCPUs (Intel Xeon)."]}}